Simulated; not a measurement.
{"formula": "HgNbBr6", "space_group": "C2/m", "property": "magnetic ground state among collinear orders", "method": {"name": "r²SCAN+rVV10", "program": "dft", "known_error": "On insulators without a U in our tests, it told rightly whether a magnet has a net moment or is an antiferromagnet in 124 of 135, missed measured ordered moments by 0.4 μB on average, and gave an order to 9 of 22 that really have none. Its competing phases and elements may have used any of our builds. Put on one zero, their energies agreed within 0.13 meV per atom in nine of ten, but about one magnetic run in fifty ended in another state."}, "notes": ["The moments are spins alone, and a site's is that within a sphere whose radius is about 0.4 of its atom's shortest bond. That holds only a third to three quarters of a 4d or 5d ion's spin.", "The values with spin–orbit coupling rest on a further run, with no atom moved and the spins started along c. All the others leave it out.", "Without a U, the gap in r²SCAN+rVV10 of a compound with moments on an open d shell can be several times too narrow."], "caution": "Some of these results are doubtful; see the notes after them.", "values": {"magnetic_order": "antiferromagnetic", "kind_of_order_is_decided_in_this_method": true, "net_moment_μB_per_formula_unit": 0.0, "site_moments_μB": {"Nb": [0.55, -0.55]}, "with_spin_orbit": {"sizes_of_spin_moments_μB": {"Nb": 0.55}}, "without_it_on_the_same_k_points": {"sizes_of_spin_moments_μB": {"Nb": 0.55}}, "list_of_orders": [{"order": "the ground state's order (spins opposed in half of the Nb–Nb pairs at 6.55 Å and none at 6.84 Å)", "energy_meV_per_magnetic_atom": -105}, {"order": "spins opposed in all of the Nb–Nb pairs at 6.55 Å and all at 6.84 Å", "energy_meV_per_magnetic_atom": -105}, {"order": "spins opposed in none of the Nb–Nb pairs at 6.55 Å and all at 6.84 Å", "energy_meV_per_magnetic_atom": -105}, {"order": "spins opposed in 3/4 of the Nb–Nb pairs at 6.55 Å and all at 6.84 Å", "energy_meV_per_magnetic_atom": -61}, {"order": "no moments", "energy_meV_per_magnetic_atom": 0}]}, "structure": {"cell": {"a": 6.888, "b": 11.193, "c": 6.82, "beta": 110.54}, "sites": [["Hg", "2a", 0, 0, 0], ["Nb", "2d", 0, 0.5, 0.5], ["Br", "4i", 0.2734, 0, 0.7173], ["Br", "8j", 0.232, 0.3371, 0.7404]], "relaxed_in": "r²SCAN+rVV10", "starting_structure": "a calculated one from the Alexandria database"}, "ground_state": {"method": "r²SCAN+rVV10", "program": "dft", "energy_above_hull_meV_per_atom": 56}, "notes_on_the_results": {"notes": ["By their coarse meshes of k-points, the list's energies can be several meV off.", "Spins are opposed in half of the Nb–Nb pairs at 6.57 Å and in none at 6.82 Å. The spins form alternating (110) layers, 5.6 Å apart.", "This is the lowest state found from 15 collinear starts. The list's distances and energies, per Nb, are from rougher runs with fewer k-points, on the structure to which parallel spins first relaxed. With the two compared states relaxed and with the full k-points, this state lies 67 meV per Nb below parallel spins. The list leaves out further states, from +3.2 up. In the list, the state at 0 is a metal.", "Parallel spins gain 53 meV per Nb over the state without moments, to which they first led, when they are relaxed from the opposed order's symmetrised structure and larger moments. That shifts atoms by up to 0.07 Å, and the gain includes any tilts or other moves that come with it. The comparison of the orders is with that state."]}}